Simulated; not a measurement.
{"step": "chd* → cyclo[CH2CHCHCHCHCH]* + H*", "abbreviations": {"chd": "1,3-cyclohexadiene, C6H8"}, "face": "Ir(211)", "about": "Part of a network of reactions for the thermal atomic layer deposition of Ir on itself. The slab was cut from the crystal at rev-vdW-DF2's lattice (a = 3.859 Å), and is 8.5 Å thick, with its lowest 50% of atoms held. It has (111) terraces three atoms wide, between (100) steps. In rev-vdW-DF2's tests of this slab with Cl, CO and an adatom, a finer k-mesh than the energies' moved an energy of adsorption by up to 0.008 eV (0.4%), a wider cell (where the site was the same) by 0.009 eV (0.5%), and more held layers by 0.02 eV (1.2%), where the percentages are of those energies' mean size.", "method": "Plane-wave PAW DFT in our DFT code. rev-vdW-DF2 made the structures and vibrations, from starts that learned potentials proposed, and r²SCAN+rVV10, optB88-vdW and RPBE are single points on those structures. optB88-vdW is close kin to rev-vdW-DF2, so their agreement shows little, and RPBE has no dispersion, so it binds large fragments too weakly. A star marks what is adsorbed. Each fragment is alone in its cell on a clean face, where a film that grows is crowded and rough. Energies are electronic, with no zero-point energy unless they say so. The slab is Ir72, with its lowest 36 atoms held, in a cell of 1.09 nm² by 25 Å, with a dipole correction. Its k-mesh is 2×2 shifted for structures and 3×3 shifted for energies, which are extrapolated from a Gaussian smearing of 0.2 eV. Each energy had a search for lower electronic states. rev-vdW-DF2's also tested for a magnet, and the other methods have spin only where it found one. Wavenumbers are with the slab held still, so by the reduced mass the stretch of a bond to one of its atoms is too low, by up to about half where that atom is much the lighter. Reactants and products are each at their lowest found, and apart, from runs that aren't among those timed here. Free molecules and solids were relaxed in rev-vdW-DF2 too, in cells and meshes of their own, and each method has one cutoff for them and the slab. Atoms count as bonded within 1.22 times the sum of their covalent radii plus 0.1 Å, and hollows of different stacking aren't told apart.", "search": "The learned potential PET-MAD began 18 scans and 40 guesses with the bonds half made, and refined the lowest, which it also tried at 24 other places. Another learned potential climbed from 32 copies of the lowest tops. DFT tried 4 of the lowest paths, and a lower one may exist. Moves between sites and conformers are taken to be faster than the step. One calculator jumped between all these structures, which is the likely cause of any warning on its trajectory's energy.", "known_errors": ["Against 15 barriers of small molecules on Ru, Rh, Ir and NiAl, derived from measurements (three are those of functionals that match molecular beams, one of them RPBE), the mean absolute error was 0.41 eV (46% of the mean size) in rev-vdW-DF2, 0.50 (55%) in r²SCAN+rVV10, 0.35 (39%) in optB88-vdW and 0.16 (18%) in RPBE. On average rev-vdW-DF2 put the 7 from the gas 0.56 eV (77%) too low, the 5 splittings on the surface 0.29 eV (31%) too low and the 3 recombinations 0.28 eV (22%) too high. In rev-vdW-DF2, 29 differences between them of over 0.2 eV (0.87 on average) were 58% off, and 86% had the right sign. So rev-vdW-DF2 missed our pass mark (0.2 eV and 25%, with differences under 50% off and 85% right in sign). RPBE met it. Trends between faces are barely tested. No measured case had a halogen, a precursor or a large ligand, or was on Mo or a silicide.", "A random 162 steps were searched again on PET-MAD alone, about three times as hard and from another seed. In rev-vdW-DF2 its top was over 0.1 eV lower (about 14% of a typical barrier) in 24, and that much higher in 11. Only 10 of the lower ones were converged saddles that lead to the products, and those were at most 0.5 eV lower.", "As a test of the program alone, VASP made r²SCAN+rVV10 single points on the same structures for 1099 steps of smaller fragments without spin. Its barriers differed from our DFT code's by a mean 0.004 eV (0.6% of their mean size), and by at most 0.03."], "outcome": "The top is a saddle that was converged on DFT's forces, with a negative curvature along its mode. DFT relaxations from its two sides gave the structures before and after it. Those could stop at 0.05 eV/Å, so either may be a shelf and no true minimum.", "top_above_the_reactants_eV": {"rev-vdW-DF2": 0.52, "r²SCAN+rVV10": 0.47, "optB88-vdW": 0.62, "RPBE": 0.72, "range": "0.25 eV, 43% of their mean size (0.15 eV without RPBE)"}, "top_above_the_free_molecule_eV": {"rev-vdW-DF2": -2.9, "r²SCAN+rVV10": -3.42, "optB88-vdW": -2.69, "RPBE": -1.32, "range": "2.10 eV, 81% of their mean size (0.73 eV without RPBE)", "signs": "agree"}, "reaction_energy_eV": {"rev-vdW-DF2": -0.51, "r²SCAN+rVV10": -0.62, "optB88-vdW": -0.42, "RPBE": -0.27, "range": "0.35 eV, 77% of their mean size (0.20 eV without RPBE)", "signs": "agree"}, "rates": {"about": "By transition-state theory, at kT/h over the highest in free energy of the top and the two sides, with no tunnelling, diffusion or count of equivalent paths. Where two fragments meet, a constant is per site, and is to be multiplied by both coverages. The adsorbate's atoms vibrate harmonically on a rigid slab, with imaginary modes and those under 50 cm⁻¹ raised to that, which understates the entropy of what is loosely bound.", "°C": [200, 300, 400], "forward": {"rev-vdW-DF2_zero_point_change_to_the_top_eV": -0.15, "rev-vdW-DF2_prefactor_over_the_top_at_300_°C_per_s": "2.7e+12", "log10_rate_constant_per_s": {"rev-vdW-DF2": [8.4, 9.2, 9.7], "r²SCAN+rVV10": [8.9, 9.6, 10.1], "optB88-vdW": [7.4, 8.3, 9.0], "RPBE": [6.3, 7.4, 8.2], "range": [2.6, 2.2, 1.9], "range_without_RPBE": [1.5, 1.3, 1.1]}}, "backward": {"rev-vdW-DF2_zero_point_change_to_the_top_eV": -0.02, "rev-vdW-DF2_prefactor_over_the_top_at_300_°C_per_s": "1.0e+13", "log10_rate_constant_per_s": {"rev-vdW-DF2": [2.2, 4.1, 5.5], "r²SCAN+rVV10": [1.6, 3.6, 5.1], "optB88-vdW": [2.2, 4.1, 5.5], "RPBE": [2.7, 4.5, 5.8], "range": [1.1, 0.9, 0.7], "range_without_RPBE": [0.6, 0.5, 0.4]}}, "from_the_gas": {"about": "Of an ideal gas that is trapped at every collision, and then either leaves or takes this step, on 15 sites a nm².", "collisions_per_site_and_s_at_10_Pa": [9000.0, 8200.0, 7600.0], "log10_chance_per_collision": {"rev-vdW-DF2": [0.0, 0.0, 0.0], "r²SCAN+rVV10": [0.0, 0.0, 0.0], "optB88-vdW": [0.0, 0.0, 0.0], "RPBE": [0.0, 0.0, 0.0], "range": [0.0, 0.0, 0.0], "range_without_RPBE": [0.0, 0.0, 0.0]}}}, "in_rev-vdW-DF2": {"apart": {"chd*": "C to 1 Ir (×4)", "cyclo[CH2CHCHCHCHCH]*": "C to 1 Ir (×5)", "H*": "H to 2 Ir"}, "along_the_path": {"before": {"eV_against_the_top_on_the_structures_mesh": -0.52, "parting_C7–H8_Å": 1.1, "bonded": "C to 1 Ir (×4)"}, "top": {"eV_against_the_top_on_the_structures_mesh": 0.0, "parting_C7–H8_Å": 1.39, "bonded": "C to 1 Ir (×5); H to 1 Ir"}, "after": {"eV_against_the_top_on_the_structures_mesh": -0.25, "parting_C7–H8_Å": 2.09, "bonded": "C to 1 Ir (×5); H to 2 Ir"}}, "at_the_top": {"bonds_to_the_slab_Å": {"C1–Ir(s)": [2.16], "C3–Ir(s)": [2.27], "C5–Ir(s)": [2.12], "C7–Ir(s)": [2.38], "H8–Ir(s)": [1.86], "C13–Ir(s)": [2.15]}, "own_bonds_Å": {"C1–C3": 1.47, "C3–C5": 1.43, "C5–C7": 1.47, "C7–H8": 1.39, "C7–C10": 1.52, "C1–C13": 1.44, "C10–C13": 1.51}, "bader_charge_e": 0.03, "bader_charges_e": {"C1": -0.09, "C3": -0.07, "C5": -0.09, "C7": -0.07, "C10": 0.05, "C13": -0.08}, "work_function_eV": {"clean": 5.53, "with_it": 4.36}, "d_band_centre_of_the_bonded_atoms_when_clean_eV": -1.9, "largest_move_of_a_slab_atom_Å": 0.19, "wavenumbers_cm-1": "545i 94 128 137 287 326 368 405 489 526 563 605 686 802 820 834 848 891 898 918 959 972 1054 1086 1097 1123 1161 1247 1298 1328 1353 1379 1384 1405 1429 2875 2912 3015 3044 3060 3075 3085", "structure_Å": "C1 0.00 0.00 2.11; H2 -1.02 -0.15 2.48; C3 0.89 -1.17 2.15; H4 0.45 -2.14 2.38; C5 2.31 -1.03 2.29; H6 2.92 -1.82 2.73; C7 2.88 0.27 1.92; H8 3.07 0.39 0.54; H9 3.95 0.37 2.11; C10 2.05 1.51 2.22; H11 2.42 2.36 1.62; H12 2.24 1.78 3.28; C13 0.57 1.32 2.02; H14 -0.05 2.15 2.38; Ir(s) -0.11 0.72 0.07; Ir(s) 2.04 -1.12 0.18"}}, "notes": ["No barrier was sought between the gas and its adsorbed state."], "run_times": ["a search for a fragment's poses with the learned potential PET-MAD (86 atoms): 570 s on 16 vCPUs (AMD EPYC).", "a search for a step's saddles with the learned potential PET-MAD (86 atoms): 753 s on 16 vCPUs (Intel Xeon).", "rev-vdW-DF2 search for a saddle and its ends in our DFT code, with the learned potential PET-MAD choosing the steps, 2 runs (86 atoms): 583 to 1,648 s each on 16 vCPUs (AMD EPYC, Intel Xeon).", "rev-vdW-DF2 relaxation of a slab in our DFT code (72 atoms): 37 s on 16 vCPUs (AMD EPYC).", "rev-vdW-DF2 single point on a slab in our DFT code, with a search for lower electronic states, 3 runs (72 to 86 atoms): 23 to 830 s each on 16 vCPUs (AMD EPYC, Intel Xeon).", "r²SCAN+rVV10 single point on a slab in our DFT code, with a search for lower electronic states, 2 runs (72 to 86 atoms): 120 to 324 s each on 16 vCPUs (AMD EPYC, Intel Xeon).", "optB88-vdW single point on a slab in our DFT code, with a search for lower electronic states, 2 runs (72 to 86 atoms): 48 to 101 s each on 16 vCPUs (AMD EPYC, Intel Xeon).", "RPBE single point on a slab in our DFT code, with a search for lower electronic states, 2 runs (72 to 86 atoms): 37 to 102 s each on 16 vCPUs (AMD EPYC).", "searches for saddles and their ends with a learned potential, and not DFT (86 atoms): 22 s on one shared H100.", "rev-vdW-DF2 force constants of an adsorbate by finite differences in our DFT code, 3 runs (86 atoms): 437 to 1,552 s each on 16 vCPUs (AMD EPYC, Intel Xeon)."]}